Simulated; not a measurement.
{"formula": "MnCrCl6", "space_group": "C2", "property": "magnetocrystalline anisotropy and orbital moments", "method": {"name": "r²SCAN with spin–orbit coupling, in the projected form, by second variation, without the spins' canting", "program": "dft", "known_error": "Our tests hardly cover such a crystal, and so don't give its error. r²SCAN has no unique form for spins that can tilt. On 60 random magnets with small cells, in the DFT code but with older PAW data and coarser k-meshes, the spin–orbit part in its multicollinear form, which we trust less, differed from the projected form's by a median of 21%, and had the other sign for 6."}, "notes": ["In the calculated order, spins are opposed in all of the Cr–Mn pairs at 3.46 Å and in none at 3.51 Å. The real crystal's pattern can be another.", "The anisotropy is for 0 K, and includes the dipolar energy. We haven't tested the orbital moments against measurements.", "An element's sites are numbered as they come in the structure.", "The remaining notes are on the crystal's structure and ground state.", "In our tests on five chlorides and bromides, the gap in r²SCAN with a U was up to 1.5 eV too narrow.", "r²SCAN+U+rVV10 can choose the wrong magnetic order, or give one to a crystal that really has none."], "caution": "Some of these results are doubtful; see the notes after them.", "structure": {"cell": {"a": 5.949, "b": 10.573, "c": 6.039, "beta": 106.61}, "sites": [["Mn", "2a", 0, 0, 0], ["Cr", "2a", 0, 0.6681, 0], ["Cl", "4c", 0.221, 0.8247, 0.2327], ["Cl", "4c", 0.2429, 0.6554, 0.759], ["Cl", "4c", 0.2493, 0.5079, 0.2259]], "relaxed_in": "r²SCAN+U+rVV10 (U = 1.7 eV on Mn and 1 eV on Cr)", "starting_structure": "a calculated one from the Open Quantum Materials Database"}, "values": {"anisotropy_constant_MJ_per_m3": 0.0098, "anisotropy_energy_meV_per_magnetic_atom": 0.0056, "hard_axis": "[1 0 −0.71]", "direction_is_clear_of_the_known_error": false, "orbital_moments_μB": {"spins along b": {"Mn": -0.004, "Cr": -0.015}, "spins along [0.85 0 1]": {"Mn": -0.003, "Cr": -0.015}}}, "ground_state": {"method": "r²SCAN+U+rVV10", "program": "dft", "energy_above_hull_meV_per_atom": 13, "magnetic_order": "antiferromagnetic"}, "notes_on_the_results": {"notes": ["These values may be far off, even in sign, since it is an insulator whose Mn has 4 of one spin's d orbitals, and none of the other's, over 80% full.", "Spin–orbit coupling is added to the collinear state by second variation. In r²SCAN the spin moments within atomic spheres are Mn ±3.66, Cr ±2.64, Cl3 ±0.03 μB. This calculation leaves out the U, so its moments and gap differ from the ground state's. The magnetic atoms are taken to be those of Mn and Cr. Without spin–orbit coupling, and on a rough k-mesh, the gap is about 0.5 eV.", "The easiest direction comes out as b. Spins along [0.85 0 1] cost 0.0056 meV per magnetic atom more, and along [1 0 −0.71], the hardest, 0.1981. The barrier between the first two is K = 0.0098 MJ/m³, to within about 0.0001 from the k-points and their smearing. K is less than semilocal functionals usually miss by in an insulator, so which direction is easier isn't settled.", "In meV per magnetic atom, the energy along [0.85 0 1] less that along b is made of −0.0045 from spin–orbit coupling in second variation and +0.0101 from the dipolar fields between the atoms (without a sample's shape). Half the change in each element's spin–orbit energy is Mn +0.0002, Cr −0.0021, Cl −0.0028. That splits what two elements cause together equally between them, and would add up to the first part if second order were exact.", "Orbital moments are means over a site's atoms, projected on orthogonalised (Löwdin) atomic orbitals, in second variation, and positive where parallel to the atom's spin.", "The dipolar part is summed over the spin density of the run without spin–orbit coupling. It leaves out each atom's field on itself, taking an atom to be all the points that lie nearest to it. With touching spheres as the atoms, it would be +0.0096 meV per magnetic atom, in place of +0.0101.", "In its projected form, r²SCAN sees the spin density only along the direction that is being tested, so a tilt of the spins away from that direction has no exchange field. Symmetry lets the spins cant when they lie along some of these directions. The projected form leaves out the energy of that canting, which can exceed the whole anisotropy, and reverse its sign. Second variation in the multicollinear form, which includes canting but can also give an ion a false anisotropy, above all one of spin ½, would make the whole energy along [0.85 0 1] less that along b +0.0064 meV per magnetic atom, in place of +0.0056.", "The finest k-mesh has 432 points, with a smearing of 0.05 eV. The directions are compared by their free energies at that smearing. The PAW data and the cutoff, of 528 eV, are the defaults of the DFT code."]}, "run_times": {"this_property": ["r²SCAN single point (16 atoms, 54 k-points, spin-polarised): 35 s on 4 vCPUs (Intel Xeon).", "NumPy and SciPy, dipolar sum over the spin density: 13 s on 4 vCPUs (Intel Xeon).", "r²SCAN single point with force-theorem magnetic anisotropy, continued from the converged state, 2 runs (16 atoms, 54 k-points, 432-point k-mesh for the non-self-consistent bands, spin-polarised): 7.8 to 8.9 min each on 4 vCPUs (Intel Xeon).", "Together these used 70 vCPU-minutes."]}}